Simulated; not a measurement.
{"formula": "Mg3Te2Se", "space_group": "Cc", "property": "point defect", "of": {"defect": "N on Se's site"}, "method": {"name": "HSE06 supercell at one k-point, with the atoms held where r²SCAN+rVV10 left them after a search in PBEsol, and corrected for its size", "program": "VASP 6.6.1, with our DFT code for the band gap and the permittivities, and pydefect 0.10.1 for the correction", "known_error": "Only two deep acceptors' levels were checked, which were 0.06 and 0.13 eV deeper than measured; it binds localised holes less deeply than our study in r²SCAN, by up to 2 eV in the widest gaps."}, "notes": ["Charges from +1 to −1 were calculated, in a supercell of 48 atoms whose images lie 11.7 Å apart. There, at one mean-value k-point, away from Γ, VASP relaxed ten defect structures with PBEsol, and then, with r²SCAN+rVV10, the best at each charge that the defect held. A relaxation stops, often at its first step in the second functional, once it is predicted to gain under 4 meV more in the first or 8 meV in the second, and that gain is counted. One that runs out of steps may have up to 50 meV left. The size correction (after Kumagai and Oba) uses a static permittivity of 7.1.", "Only the nearest neighbours are listed, so longer bonds may be left out.", "The remaining notes are on the crystal's structure and ground state.", "The gap in r²SCAN+rVV10 is typically 20 to 30% too narrow, by our tests.", "With spin–orbit coupling a gap in r²SCAN+rVV10 is usually too narrow, so it needn't be nearer the real one than the gap without."], "caution": "Some of these results are doubtful; see the notes after them.", "structure": {"cell": {"a": 7.672, "b": 13.301, "c": 7.658, "beta": 109.33}, "sites": [["Mg", "4a", 0, 0.0735, 0], ["Mg", "4a", 0.0055, 0.239, 0.5225], ["Mg", "4a", 0.0302, 0.416, 0.023], ["Te", "4a", 0.3851, 0.0843, 0.1393], ["Te", "4a", 0.3874, 0.254, 0.6392], ["Se", "4a", 0.3868, 0.4202, 0.1406]], "relaxed_in": "r²SCAN+rVV10", "starting_structure": "a calculated one from the Alexandria database"}, "values": {"host_band_gap_eV": 3.2, "stable_charges": [0, -1], "further_charges_may_be_stable": true, "transition_levels": [{"charges": "0/-1", "above_valence_band_eV": null, "below_conduction_band_eV": null}]}, "ground_state": {"method": "r²SCAN+rVV10", "program": "our DFT code", "energy_above_hull_meV_per_atom": 18, "magnetic_order": "none"}, "notes_on_the_results": {"notes": ["VASP then ran HSE06 on two of the defect's structures and on the perfect cell, with the atoms held. Those are the states that were stable in r²SCAN or might become so, and the hybrid hasn't tested any other charge. The valence-band top is the perfect cell's highest level, moved by r²SCAN's step from its k-point to the true top, and the gap of 3.2 eV is HSE06's by our DFT code. These values leave out spin–orbit coupling, which narrows the ground state's gap by 0.19 eV.", "As the Fermi level rises through the gap, the defect's charge goes from 0 to −1. (0/−1) isn't settled: at a charge of 0, the study in r²SCAN, with self-interaction taken out, traps its hole, and the hybrid binds it less than that study does, and by under 0.6 eV if at all, on a structure from that study. It isn't known whether the defect can turn positive.", "Counting from the valence-band top, the study from r²SCAN+rVV10's energies, in the same gap, has (0/−1) at 0.67 eV. That study's energy at a charge of 0 isn't plain r²SCAN's, whose self-interaction tends to spread a carrier. The trapped hole's energy is taken from its orbital, as calculated in the same structure without that carrier.", "At a charge of −1, it has 4 Mg at 2.03 Å, where Se had 4 Mg at 2.59 Å.", "With self-interaction taken out, the study in r²SCAN traps a hole 0.67 eV from the valence-band top, at a charge of 0. Methods can differ by half an eV or more on such a carrier, even on one structure.", "These further numbers aren't settled. A state at a charge of 0 isn't counted, since a carrier is bound less than in r²SCAN with its self-interaction taken out. If it is counted, then by HSE06's own states, at 0 and −1, (0/−1) lies 0.33 eV above the valence-band top.", "No starting structure put a second hole into the first one's distortion, so a state with two may lie lower than any here, which would deepen its level or add one.", "HSE06 often makes so wide a gap too narrow, by a few tenths of an eV or, in the widest, by over 2 eV, so levels may lie further from one edge or both than is given, and one just inside the true gap may be missed."]}, "run_times": {"this_property": ["Our DFT code, r²SCAN single point, 2 runs (12 atoms): 9 s (3×3×3 k-mesh) and 24 s (5×5×5 k-mesh) on 4 vCPUs (AMD EPYC).", "Our DFT code, r²SCAN single point with band energies (12 atoms, 3×3×3 k-mesh, bands at 72 k-points): 13 s on 16 vCPUs (AMD EPYC).", "Our DFT code, r²SCAN single point with band energies (12 atoms, 3×3×3 k-mesh, bands at 13 k-points): 17 s on 4 vCPUs (AMD EPYC).", "Our DFT code, HSE06 single point with band energies (12 atoms, 20 k-points, bands at 2 k-points): 1.7 min on 16 vCPUs (AMD EPYC).", "Our DFT code, r²SCAN single point with band energies (12 atoms, 4×4×4 k-mesh, bands at 4 k-points): 24 s on 4 vCPUs (AMD EPYC).", "Our DFT code, r²SCAN DFPT Γ-point phonons, permittivity and Born charges with their ground state (12 atoms, 3×3×3 k-mesh, further k-points of its own for the field's response): 80 s on 16 vCPUs (AMD EPYC).", "pydefect, finite-size charge corrections, 18 runs: 2 to 4 s each on 4 vCPUs (AMD EPYC), summing to 54 s.", "Its runs, timed or not, include those on the perfect crystal, and the semilocal search for the defect's structures."]}}